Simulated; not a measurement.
{"formula": "NiPd4Se8", "space_group": "R-3m", "property": "electric field gradients and quadrupole couplings", "method": {"name": "r²SCAN", "program": "our DFT code", "known_error": "In our tests on 74 crystals, none a known magnet or with a U, 83 quadrupole couplings lay typically 10% from the measured ones, but small ones can be far off, and in four salts with nearly degenerate d orbitals Fe's Mössbauer splittings were mostly 1.6 to 3 times too large."}, "notes": ["The gradients are for atoms at rest. Vzz is the tensor's principal value of largest size. A coupling is the size of eQVzz/h, for the isotope's tabulated quadrupole moment Q (Stone, IAEA, INDC(NDS)-0833, 2021). A site's number counts its element's sites in the structure's order.", "The gradient at Ni is less sure than the known error says. In our repeats of gradients over 0.3 × 10²¹ V/m² that passed our other checks, our DFT code's and VASP's sizes differed by over a quarter at 17 of 48 sites of Ni and 12 of 44 of Ir, against 4% of all others.", "The gradients are those of the magnetic state, whose order, uneven filling of the orbitals or slight distortion can give a site a gradient or an asymmetry that the structure's symmetry forbids. Where it makes a site's atoms differ, the largest is given. An NQR line leaves out the hyperfine field of that order, which would split it.", "The remaining notes are on the crystal's structure and ground state.", "Without a U, r²SCAN can turn an insulating sulfide or selenide with moments into a metal, as r²SCAN did GaV₄S₈ in our tests, though most such metals had no gap in HSE06 either.", "r²SCAN can give a metal moments that are too large, or that the real one lacks, and can choose the wrong order."], "caution": "Some of these results are doubtful; see the notes after them.", "values": {"sites": {"Ni": {"Vzz_1e21_V_per_m2": -1.25, "asymmetry": 0.0, "Vzz_axis": "along c", "isotope": "61Ni", "quadrupole_coupling_size_MHz": 4.89, "highest_NQR_line_MHz": 2.45}, "Pd1": {"Vzz_1e21_V_per_m2": null}, "Pd2": {"Vzz_1e21_V_per_m2": null}, "Se1": {"Vzz_1e21_V_per_m2": -2.78, "asymmetry": 0.0}, "Se2": {"Vzz_1e21_V_per_m2": -3.45, "asymmetry": 0.56}}}, "structure": {"cell": {"a": 7.38, "c": 17.577}, "sites": [["Ni", "3a", 0, 0, 0], ["Pd", "3b", 0, 0, 0.5], ["Pd", "9d", 0.5, 0, 0.5], ["Se", "6c", 0, 0, 0.2429], ["Se", "18h", 0.1569, 0.8431, 0.0871]], "relaxed_in": "r²SCAN", "starting_structure": "a calculated one from the Alexandria database"}, "ground_state": {"method": "r²SCAN", "program": "our DFT code", "energy_above_hull_meV_per_atom": 67, "magnetic_order": "ferrimagnetic"}, "notes_on_the_results": {"notes": ["In 10²¹ V/m², Vzz comes out as +1.41 (asymmetry 0.00) at Pd1 and −1.76 (asymmetry 0.96) at Pd2. That isn't given as a value, since it's what is left of large parts that cancel, on which our codes have disagreed.", "By Löwdin's projections, Ni's d orbitals hold 8.68 electrons, and dxy + dx²−y² − (dxz + dyz)/2 − dz² is −0.02, with z along the axis of Vzz. These counts move charge from anions to cations, so they compare only between sites with like neighbours, and to about 0.03 electron. A positive imbalance makes Vzz more positive, but uneven p orbitals, which aren't counted, often outweigh it.", "At Se1 and Se2, a coarser mesh of k-points may change the gradient by up to a quarter, or by 0.04 × 10²¹ V/m² where it is small.", "Where the asymmetry is near 1, Vzz's sign and axis say little."]}, "run_times": {"this_property": ["Our DFT code, r²SCAN single point with electric field gradients, 2 runs (13 atoms, spin-polarised): 73 s (7×7×7 k-mesh) and 2.2 min (9×9×9 k-mesh) on 16 vCPUs (Intel Xeon).", "Our DFT code, r²SCAN single point (13 atoms, 7×7×7 k-mesh, spin-polarised): 68 s on 16 vCPUs (Intel Xeon).", "Together these used 73 vCPU-minutes."]}}